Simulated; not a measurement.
{"subject": "A step of wet etching: the Si–Si bond of Si(OH)₃–SiH₃, attacked in water by OH⁻, with 6 further water molecules", "context": "The cluster is a free molecule that stands for one site of silicon, with no lattice to hold it. The etchant is met in TMAH, KOH and ammonia baths. Clusters and etchants are crossed systematically, so this needn't be a workable etch, and one step's rate isn't a film's etch rate.", "cluster_smiles": "O[Si:1](O)(O)[SiH3:2]", "etchant_smiles": "[OH-:3]", "numbered_atoms": "1 is the centre, 2 leaves it, and 3 or an atom like it attacks. Protons on N, O, S and halogens are free to move, so the names are of the starting forms.", "total_charge": -1, "method": {"search": "A learned potential (OrbMol-v2), with a correction for the solvent that we fitted to DFT, searched at random for the complexes, intermediates and saddles, with protons passing directly or by way of the other molecules. It kept only paths on which the named etchant breaks the named bond, though a water may bind the centre too, and which leave the cluster's other bonds whole. So an attack by another of the molecules, on another bond or on a capping group may be faster. Most of that search ran on a quicker network that we taught to copy the potential, which then refined the lowest. All structures are closed shells, so no path by way of radicals, or of the solid's own electrons and holes, was searched.", "structures_and_vibrations": "B3LYP-D4 in PySCF, in a C-PCM continuum of water with SMD's radii (but at least 2 Å for metals), then converged the lowest candidates, followed each saddle downhill to both its ends by relaxations in short steps, and gave the vibrations, by differences of its forces. Its basis is def2-SVP on H to F, and def2-TZVP on heavier atoms without the main groups' f functions, with diffuse functions on N, chalcogens and halogens. Every structure, vibration and energy here is from DFT or beyond. ", "energies": "Final energies are single points by PySCF, in the def2-TZVPD basis with density fitting, in SMD's continuum of water at 25 °C, with SMD18's radii for Br and I and at least 2 Å for each metal. Elements past Kr have def2's scalar-relativistic core potentials, and there is no other relativity, no spin–orbit coupling and no counterpoise correction. The second continuum is C-PCM, with 1.2 times the van der Waals radii (1.32 Å for H, and at least 2.4 Å for metals) and no surface tensions. The values in a vacuum are on the same structures. There most ions with two or more negative charges don't bind their last electrons, which only the basis holds in. CCSD(T) is a composite estimate of its basis limit in a vacuum, with ωB97M-V's solvation energy added: Hartree–Fock in quadruple zeta, MP2's correlation extrapolated from triple and quadruple zeta (both by PySCF), and Psi4's DLPNO-CCSD(T) less its local MP2 in triple zeta, with its normal cut-offs, but for a tight one on pairs and looser ones on triples. The bases are jun-cc-pV(n+d)Z for H, B to F and Al to Cl, cc-pwCVnZ for the d block, and aug-cc-pwCVnZ less its highest diffuse shell for the heavier p block, with core potentials from Cu on. The d block's outer cores and the heavier p block's d shells are correlated, and other cores are frozen. On 14 small reactions of ours, the local approximation was 0.014 eV (0.6% of their mean size) from canonical CCSD(T) on average, and at most 0.04 eV (3%), and bound every complex a little too weakly.", "charges_and_bond_orders": "Charges, Wiberg's bond orders (both in intrinsic atomic orbitals) and frontier levels are ωB97M-V's in SMD. Atoms are numbered by their lines in that point's own structure, and angles are in degrees.", "free_energies": "A free energy adds to each method's energy the zero-point and thermal terms of a rigid rotor and harmonic oscillator, with Grimme's free-rotor entropy for soft modes, at 1 mol/L. Each state is the lowest arrangement that was found for it, with no symmetry number or entropy of conformers, so values are for one bond. Changes of conformer and of hydrogen bonds, the moves of protons away from an intermediate's centre or within the reactants' and products' complexes, and a metal's uptake of water are all taken to be fast.", "barriers_and_rates": "The barrier is the largest rise in free energy along the path, from the separate reactants, their complex, or any intermediate that is reached before that rise's top. B3LYP-D4, with estimated thermal terms, judges which minima off the path are so reached. But where such a minimum seemed deep enough to raise the barrier, and its way in lay within about 30 kJ/mol of that top, ωB97M-V at 25 °C settles it for all methods. Every method's barrier is along the path that is lowest by ωB97M-V, which needn't be its own lowest. Rates are Eyring's, with no tunnelling or recrossing. The continuum is that of pure water at 25 °C at every temperature, which is a rough stand-in for a hot or concentrated bath, and its own entropy is counted in the energy. Bringing molecules together costs a gas's entropy here, so a barrier from the separate reactants probably grows too fast with temperature, by roughly 15 kJ/mol in 100 K, and these rates give no reliable activation energy."}, "known_errors": "These calculations missed their check against measurements, in every method. On 31 measured rates of molecules in water, ωB97M-V's barriers are 13 kJ/mol (17%) off on average, which is over a hundredfold in rate. It orders 49 of 53 clearly different pairs of molecules' rates rightly, but its differences are about as far off as the measured ones are large. Against 19 etch rates of Si, Ge and their compounds, each taken as one site's barrier, it's 27 kJ/mol (30%) off, and orders only 16 of 21 clear pairs rightly, so it doesn't predict selectivities. Its 22 activation energies are 30 kJ/mol (51%) too low on average. No molecule tested an oxidation, fluoride's attack on Si, or any bond of Si or Ge but Si–O, and nothing tested HfO₂, ZrO₂, a low-k film or any III–V compound but AlN. For Si–Si and Si–H bonds, ωB97M-V's barriers are 4 kJ/mol (5%) off on average against five etch rates of silicon, in baths with no oxidant. Water's own path also runs in such a bath, so a barrier above water's doesn't mean that this etchant slows the step. In our own tests, three new searches in place of the one, with an earlier and less thorough way of following them up, moved 102 barriers by 4 kJ/mol (6%) on average, 13 of them by over 10, and by at most 26. Converging and vibrating the structures again in a triple-zeta basis on every atom moved 21 smaller cases' barriers by 1.2 kJ/mol (1.4%) on average, and by at most 4. The forces leave out the grid's response. Adding it, on a finer grid, moved 34 structures' free energies by 0.3 kJ/mol on average (0.4% of a typical barrier), and by at most 3.", "separate_reactants": {"about": "The zero of every level is the cluster alone at 1 mol/L, and the etchant together with its waters at 1 mol/L, each in the continuum. The etchant's waters are arranged as in a further search, for forms with fewer hydrogen bonds, whose softer vibrations lower the free energy. ", "cluster": {"centre": "Si2", "centre's_charge": 1.56, "centre's_neighbours": [{"atoms": "Si2–Si5", "group": "SiH₃, which leaves", "length_ang": 2.341, "bond_order": 0.9, "charge": 0.3}, {"atoms": "Si2–O1", "group": "OH", "length_ang": 1.649, "bond_order": 0.74, "charge": -0.91, "hydrogen_bonds_accepted": 0, "angle_from_the_leaving_atom": 114}, {"atoms": "Si2–O3", "group": "OH", "length_ang": 1.648, "bond_order": 0.76, "charge": -0.91, "hydrogen_bonds_accepted": 0, "angle_from_the_leaving_atom": 105}, {"atoms": "Si2–O4", "group": "OH", "length_ang": 1.649, "bond_order": 0.74, "charge": -0.91, "hydrogen_bonds_accepted": 0, "angle_from_the_leaving_atom": 114}], "highest_filled_eV": -10.131, "lowest_empty_eV": 0.69}, "etchant_with_its_waters": {"molecules": "OH⁻ + 6 H₂O", "highest_filled_eV": -10.06}}, "mechanism": "associative: the centre takes a new group, and the bond breaks afterwards", "lowest_path_found": [{"point": "the reactants' complex", "molecules": "Si₂H₅O₃⁻ + 7 H₂O", "free_energy_at_25_C_kJ_per_mol": {"ωB97M-V": -15.5, "PBE0-D3(BJ)": -19.7, "r²SCAN-D4": -22.6, "LC-ωPBE-D3(BJ)": -9.6, "ωB97M-V in C-PCM": -21.4}, "energy_without_thermal_terms_by_ωB97M-V_kJ_per_mol": -98.7, "centre": "Si2", "centre's_charge": 1.5, "centre's_neighbours": [{"atoms": "Si2–Si5", "group": "SiH₃, which leaves", "length_ang": 2.351, "bond_order": 0.88, "charge": 0.26}, {"atoms": "Si2–O1", "group": "OH", "length_ang": 1.657, "bond_order": 0.75, "charge": -0.94, "hydrogen_bonds_accepted": 0, "angle_from_the_leaving_atom": 105}, {"atoms": "Si2–O3", "group": "O", "length_ang": 1.602, "bond_order": 0.91, "charge": -1.04, "hydrogen_bonds_accepted": 3, "angle_from_the_leaving_atom": 112}, {"atoms": "Si2–O4", "group": "OH", "length_ang": 1.675, "bond_order": 0.68, "charge": -0.92, "hydrogen_bonds_accepted": 1, "angle_from_the_leaving_atom": 109}]}, {"point": "saddle 1", "what": "Between the two ends of its descents, Si2–O10 forms and H13 moves from O10 to O1.", "unstable_mode_per_cm": "172i", "that_mode_mostly_changes": ["Si2–O10"], "free_energy_at_25_C_kJ_per_mol": {"ωB97M-V": 39.8, "PBE0-D3(BJ)": 40.7, "r²SCAN-D4": 34.6, "LC-ωPBE-D3(BJ)": 48.2, "ωB97M-V in C-PCM": 31.4}, "energy_without_thermal_terms_by_ωB97M-V_kJ_per_mol": -50.8, "centre": "Si2", "centre's_charge": 1.5, "centre's_neighbours": [{"atoms": "Si2–Si5", "group": "SiH₃, which leaves", "length_ang": 2.333, "bond_order": 0.9, "charge": 0.3}, {"atoms": "Si2–O1", "group": "OH", "length_ang": 1.668, "bond_order": 0.71, "charge": -0.88, "hydrogen_bonds_accepted": 1, "angle_from_the_leaving_atom": 118}, {"atoms": "Si2–O3", "group": "OH", "length_ang": 1.662, "bond_order": 0.72, "charge": -0.89, "hydrogen_bonds_accepted": 1, "angle_from_the_leaving_atom": 115}, {"atoms": "Si2–O4", "group": "OH", "length_ang": 1.699, "bond_order": 0.65, "charge": -0.9, "hydrogen_bonds_accepted": 1, "angle_from_the_leaving_atom": 106}, {"atoms": "Si2–O10", "group": "OH", "length_ang": 2.386, "bond_order": 0.2, "charge": -0.91, "hydrogen_bonds_accepted": 2, "angle_from_the_leaving_atom": 79}]}, {"point": "intermediate 1", "what": "an adduct", "molecules": "Si₂H₇O₄⁻ + 6 H₂O", "free_energy_at_25_C_kJ_per_mol": {"ωB97M-V": 17.6, "PBE0-D3(BJ)": 21.4, "r²SCAN-D4": 15.8, "LC-ωPBE-D3(BJ)": 26.2, "ωB97M-V in C-PCM": 13.6}, "energy_without_thermal_terms_by_ωB97M-V_kJ_per_mol": -77.1, "centre": "Si2", "centre's_charge": 1.52, "centre's_neighbours": [{"atoms": "Si2–Si5", "group": "SiH₃, which leaves", "length_ang": 2.363, "bond_order": 0.86, "charge": 0.24}, {"atoms": "Si2–O1", "group": "OH", "length_ang": 1.701, "bond_order": 0.67, "charge": -0.87, "hydrogen_bonds_accepted": 1, "angle_from_the_leaving_atom": 120}, {"atoms": "Si2–O3", "group": "OH", "length_ang": 1.698, "bond_order": 0.67, "charge": -0.88, "hydrogen_bonds_accepted": 1, "angle_from_the_leaving_atom": 117}, {"atoms": "Si2–O4", "group": "OH", "length_ang": 1.768, "bond_order": 0.56, "charge": -0.91, "hydrogen_bonds_accepted": 1, "angle_from_the_leaving_atom": 96}, {"atoms": "Si2–O10", "group": "OH", "length_ang": 1.859, "bond_order": 0.47, "charge": -0.87, "hydrogen_bonds_accepted": 2, "angle_from_the_leaving_atom": 89}]}, {"point": "saddle 2", "what": "Between the two ends of its descents, Si2–Si5 breaks.", "unstable_mode_per_cm": "161i", "that_mode_mostly_changes": ["Si2–Si5"], "free_energy_at_25_C_kJ_per_mol": {"ωB97M-V": 20.2, "PBE0-D3(BJ)": 24.8, "r²SCAN-D4": 22.6, "LC-ωPBE-D3(BJ)": 41.0, "ωB97M-V in C-PCM": 13.2}, "energy_without_thermal_terms_by_ωB97M-V_kJ_per_mol": -67.2, "centre": "Si2", "centre's_charge": 1.75, "centre's_neighbours": [{"atoms": "Si2–Si5", "group": "SiH₃, which leaves", "length_ang": 2.906, "bond_order": 0.44, "charge": -0.13}, {"atoms": "Si2–O1", "group": "OH", "length_ang": 1.67, "bond_order": 0.72, "charge": -0.91, "hydrogen_bonds_accepted": 0, "angle_from_the_leaving_atom": 86}, {"atoms": "Si2–O3", "group": "OH", "length_ang": 1.691, "bond_order": 0.66, "charge": -0.86, "hydrogen_bonds_accepted": 2, "angle_from_the_leaving_atom": 84}, {"atoms": "Si2–O4", "group": "OH", "length_ang": 1.677, "bond_order": 0.69, "charge": -0.88, "hydrogen_bonds_accepted": 1, "angle_from_the_leaving_atom": 85}, {"atoms": "Si2–O12", "group": "OH", "length_ang": 1.688, "bond_order": 0.64, "charge": -0.91, "hydrogen_bonds_accepted": 1, "angle_from_the_leaving_atom": 178}]}, {"point": "intermediate 2", "what": "an intermediate with the bond broken and a new group on the centre", "molecules": "SiH₄O₄ + SiH₃⁻ + 6 H₂O", "free_energy_at_25_C_kJ_per_mol": {"ωB97M-V": -21.4, "PBE0-D3(BJ)": -20.2, "r²SCAN-D4": -23.0, "LC-ωPBE-D3(BJ)": 2.2, "ωB97M-V in C-PCM": -29.2}, "energy_without_thermal_terms_by_ωB97M-V_kJ_per_mol": -103.3, "centre": "Si2", "centre's_charge": 1.93, "centre's_neighbours": [{"atoms": "Si2–Si5", "group": "SiH₃, which leaves", "length_ang": 4.438, "bond_order": 0, "charge": -0.28}, {"atoms": "Si2–O1", "group": "OH", "length_ang": 1.629, "bond_order": 0.77, "charge": -0.94, "hydrogen_bonds_accepted": 0, "angle_from_the_leaving_atom": 147}, {"atoms": "Si2–O3", "group": "OH", "length_ang": 1.649, "bond_order": 0.71, "charge": -0.91, "hydrogen_bonds_accepted": 1, "angle_from_the_leaving_atom": 84}, {"atoms": "Si2–O4", "group": "OH", "length_ang": 1.629, "bond_order": 0.78, "charge": -0.93, "hydrogen_bonds_accepted": 0, "angle_from_the_leaving_atom": 40}, {"atoms": "Si2–O6", "group": "OH", "length_ang": 1.645, "bond_order": 0.73, "charge": -0.93, "hydrogen_bonds_accepted": 1, "angle_from_the_leaving_atom": 92}], "imaginary_modes_counted_as_real_per_cm": ["44i"]}, {"point": "saddle 3", "what": "Between the two ends of its descents, H14 moves from O3 to Si5.", "unstable_mode_per_cm": "981i", "that_mode_mostly_changes": ["O3–H14", "Si5–H14"], "free_energy_at_25_C_kJ_per_mol": {"ωB97M-V": -12.4, "PBE0-D3(BJ)": -10.3, "r²SCAN-D4": -21.6, "LC-ωPBE-D3(BJ)": 9.3, "ωB97M-V in C-PCM": -20.4}, "energy_without_thermal_terms_by_ωB97M-V_kJ_per_mol": -82.9, "centre": "Si2", "centre's_charge": 1.9, "centre's_neighbours": [{"atoms": "Si2–Si5", "group": "SiH₃, which leaves", "length_ang": 4.062, "bond_order": 0, "charge": -0.08}, {"atoms": "Si2–O1", "group": "OH", "length_ang": 1.644, "bond_order": 0.74, "charge": -0.91, "hydrogen_bonds_accepted": 1, "angle_from_the_leaving_atom": 152}, {"atoms": "Si2–O3", "group": "OH", "length_ang": 1.613, "bond_order": 0.83, "charge": -0.98, "hydrogen_bonds_accepted": 1, "angle_from_the_leaving_atom": 43}, {"atoms": "Si2–O4", "group": "OH", "length_ang": 1.652, "bond_order": 0.71, "charge": -0.91, "hydrogen_bonds_accepted": 1, "angle_from_the_leaving_atom": 75}, {"atoms": "Si2–O6", "group": "OH", "length_ang": 1.65, "bond_order": 0.73, "charge": -0.92, "hydrogen_bonds_accepted": 0, "angle_from_the_leaving_atom": 101}], "other_changing_bonds": [{"atoms": "O3–H14", "length_ang": 1.18, "bond_order": 0.44}, {"atoms": "Si5–H14", "length_ang": 1.899, "bond_order": 0.48}]}, {"point": "the products' complex", "molecules": "SiH₃O₄⁻ + SiH₄ + 6 H₂O", "free_energy_at_25_C_kJ_per_mol": {"ωB97M-V": -122.7, "PBE0-D3(BJ)": -104.3, "r²SCAN-D4": -120.5, "LC-ωPBE-D3(BJ)": -104.2, "ωB97M-V in C-PCM": -125.9}, "energy_without_thermal_terms_by_ωB97M-V_kJ_per_mol": -200.9, "centre": "Si2", "centre's_charge": 1.87, "centre's_neighbours": [{"atoms": "Si2–Si5", "group": "SiH₄, which leaves", "length_ang": 4.325, "bond_order": 0, "charge": 0.57}, {"atoms": "Si2–O1", "group": "OH", "length_ang": 1.665, "bond_order": 0.69, "charge": -0.92, "hydrogen_bonds_accepted": 1}, {"atoms": "Si2–O3", "group": "OH", "length_ang": 1.655, "bond_order": 0.72, "charge": -0.95, "hydrogen_bonds_accepted": 0}, {"atoms": "Si2–O4", "group": "O", "length_ang": 1.589, "bond_order": 0.95, "charge": -1.09, "hydrogen_bonds_accepted": 2}, {"atoms": "Si2–O6", "group": "OH", "length_ang": 1.66, "bond_order": 0.7, "charge": -0.93, "hydrogen_bonds_accepted": 0}]}], "barrier": {"at_25_C_kJ_per_mol": {"ωB97M-V": 55.3, "PBE0-D3(BJ)": 60.4, "r²SCAN-D4": 57.2, "LC-ωPBE-D3(BJ)": 57.8, "ωB97M-V in C-PCM": 52.8}, "range_over_the_methods_kJ_per_mol": 7.6, "that_range_as_percent_of_ωB97M-V's_barrier": 14, "by_ωB97M-V_it_runs": "from the reactants' complex to saddle 1", "its_parts_by_ωB97M-V_kJ_per_mol": {"energy_in_a_vacuum": 34.4, "the_continuum": 13.5, "zero_point_energy": 0.8, "thermal_enthalpy": -4.3, "minus_T_times_entropy": 10.8}, "the_same_rise_by_the_structures'_B3LYP-D4_kJ_per_mol": 69.4}, "rates": [{"celsius": 25, "barrier_by_ωB97M-V_kJ_per_mol": 55.3, "log10_of_the_rate_per_second_with_1_mol_per_L_of_etchant": {"ωB97M-V": 3.1, "PBE0-D3(BJ)": 2.2, "r²SCAN-D4": 2.8, "LC-ωPBE-D3(BJ)": 2.7, "ωB97M-V in C-PCM": 3.5}, "log10_of_the_dilute_rate_constant_from_the_separate_reactants_by_ωB97M-V_L_per_mol_s": 5.8}, {"celsius": 80, "barrier_by_ωB97M-V_kJ_per_mol": 56.8, "log10_of_the_rate_per_second_with_1_mol_per_L_of_etchant": {"ωB97M-V": 4.5, "PBE0-D3(BJ)": 3.7, "r²SCAN-D4": 4.2, "LC-ωPBE-D3(BJ)": 3.7, "ωB97M-V in C-PCM": 4.8}}], "another_path": {"mechanism": "associative: the centre takes a new group, and the bond breaks afterwards", "points": ["the reactants' complex", "saddle 1", "intermediate 1", {"point": "saddle 4", "what": "Between the two ends of its descents, Si2–Si5 breaks and H19 moves from O6 to Si5.", "unstable_mode_per_cm": "164i", "that_mode_mostly_changes": ["Si2–Si5"], "free_energy_at_25_C_kJ_per_mol": {"ωB97M-V": 24.9, "PBE0-D3(BJ)": 33.4, "r²SCAN-D4": 31.9, "LC-ωPBE-D3(BJ)": 45.2, "ωB97M-V in C-PCM": 21.7}, "energy_without_thermal_terms_by_ωB97M-V_kJ_per_mol": -49.9, "centre": "Si2", "centre's_charge": 1.76, "centre's_neighbours": [{"atoms": "Si2–Si5", "group": "SiH₃, which leaves", "length_ang": 2.948, "bond_order": 0.42, "charge": -0.15}, {"atoms": "Si2–O1", "group": "OH", "length_ang": 1.682, "bond_order": 0.65, "charge": -0.91, "hydrogen_bonds_accepted": 1, "angle_from_the_leaving_atom": 178}, {"atoms": "Si2–O3", "group": "OH", "length_ang": 1.67, "bond_order": 0.71, "charge": -0.88, "hydrogen_bonds_accepted": 1, "angle_from_the_leaving_atom": 84}, {"atoms": "Si2–O4", "group": "OH", "length_ang": 1.674, "bond_order": 0.69, "charge": -0.87, "hydrogen_bonds_accepted": 1, "angle_from_the_leaving_atom": 84}, {"atoms": "Si2–O6", "group": "OH", "length_ang": 1.685, "bond_order": 0.67, "charge": -0.85, "hydrogen_bonds_accepted": 2, "angle_from_the_leaving_atom": 84}]}, "the products' complex"], "barrier_at_25_C_kJ_per_mol": {"ωB97M-V": 55.3, "PBE0-D3(BJ)": 60.4, "r²SCAN-D4": 57.2, "LC-ωPBE-D3(BJ)": 57.8, "ωB97M-V in C-PCM": 52.8}}, "net_reaction": {"about": "That bond's reaction with the neutral reagent, between separate molecules in the continuum with no explicit water, each at 1 mol/L but for water, which is pure. Against eight measured equilibria, ωB97M-V's net reactions are 28 kJ/mol (109%) too favourable for the four in which HF replaces a borate's OH, and 6 (47%) off on average for the rest.", "smiles": "O + O[Si](O)(O)[SiH3] >> O[Si](O)(O)O + [SiH4]", "free_energy_at_25_C_kJ_per_mol": {"ωB97M-V": -129.6, "PBE0-D3(BJ)": -109.9, "r²SCAN-D4": -124.5, "LC-ωPBE-D3(BJ)": -115.9, "CCSD(T)": -125.7, "ωB97M-V in C-PCM": -133.7}, "energy_without_thermal_terms_by_ωB97M-V_kJ_per_mol": -115.5}, "starts_in_the_search": 8840, "series": ["Si–SiH₃, with OH or SiH₃ on the centre, in which what changes is the number of SiH₃ groups on the centre", "Si–SiH₃, with H or OH on the centre, in which what changes is the number of OH groups on the centre", "Si–SiH₃, with OH or F on the centre, in which what changes is the number of F groups on the centre", "M(OH)₃–M′H₃, in which what changes is the elements M and M′", "Si(OH)₃ bound to a larger piece of Si or SiGe, in which what changes is the group that leaves", "Si(OH)₃ bound to a substituted Si, in which what changes is the group that leaves", "Si(OH)₃ bound to a dopant, in which what changes is the group that leaves", "Si(OH)₃–SiH₃ with each etchant"], "structures_ang": {"the separate cluster": ["O -1.732 -1.015 0.006", "Si -0.203 -0.495 -0.323", "O 0.936 -1.598 0.124", "O -0.298 -0.325 -1.960", "Si 0.374 1.481 0.791", "H -1.951 -1.254 0.920", "H 0.886 -2.505 -0.220", "H 0.492 -0.037 -2.441", "H 0.319 1.281 2.263", "H -0.574 2.564 0.421", "H 1.750 1.904 0.418"], "the reactants' complex": ["O 1.711 1.727 0.503", "Si 1.231 0.428 -0.406", "O -0.304 0.482 -0.864", "O 1.531 -0.899 0.572", "Si 2.693 0.375 -2.246", "O 0.503 -3.257 -0.349", "O -1.953 1.811 0.792", "O -1.699 -1.722 -0.728", "O -2.576 -0.748 1.744", "O -0.040 -0.697 2.910", "O -0.959 1.105 -3.360", "O 0.125 2.009 2.742", "H 1.200 1.913 1.328", "H -0.359 -2.830 -0.581", "H 1.231 -1.778 0.224", "H 2.556 1.584 -3.107", "H 4.125 0.288 -1.839", "H 2.414 -0.809 -3.108", "H 0.885 -3.537 -1.194", "H -1.344 1.360 0.140", "H -1.352 2.082 1.514", "H -2.288 -1.783 -1.495", "H -1.178 -0.859 -0.838", "H -2.385 -1.223 0.904", "H -2.490 0.198 1.477", "H 0.549 -0.841 2.136", "H -0.952 -0.796 2.543", "H -0.639 2.004 -3.519", "H -0.693 0.903 -2.416", "H 0.386 2.468 3.554", "H 0.072 1.043 2.968"], "saddle 1": ["O -1.196 0.102 1.133", "Si -1.205 -0.205 -0.507", "O 0.216 -0.022 -1.349", "O -1.958 1.265 -0.906", "Si -2.594 -1.900 -1.304", "O 1.507 -2.466 -1.627", "O 2.291 1.397 1.867", "O -0.398 3.554 -0.314", "O 1.942 -1.354 1.813", "O -0.090 -2.138 0.338", "O 1.940 2.089 -0.803", "O -0.287 2.456 2.282", "H -0.774 -0.650 1.583", "H 0.755 -0.832 -1.509", "H -2.173 1.378 -1.844", "H -1.853 -2.805 -2.223", "H -3.126 -2.722 -0.182", "H -3.773 -1.384 -2.060", "H 0.862 -2.529 -0.840", "H 2.150 0.419 1.847", "H 1.417 1.776 2.116", "H 0.484 3.170 -0.530", "H -1.016 2.824 -0.543", "H 2.726 -1.790 1.448", "H 1.168 -1.690 1.255", "H -0.626 -2.850 0.715", "H 1.075 -2.936 -2.355", "H 2.168 1.872 0.133", "H 1.367 1.335 -1.072", "H -0.685 1.616 1.962", "H -0.316 3.017 1.475"], "intermediate 1": ["O -1.219 0.061 1.257", "Si -1.080 -0.426 -0.368", "O 0.282 -0.054 -1.311", "O -1.848 1.107 -0.803", "Si -2.726 -1.815 -1.341", "O 1.690 -2.706 -1.577", "O 2.279 1.471 1.895", "O -0.475 3.447 -0.353", "O 1.979 -1.301 1.728", "O -0.180 -1.956 0.184", "O 1.952 2.095 -0.807", "O -0.322 2.462 2.266", "H -0.838 -0.581 1.872", "H 0.904 -0.792 -1.441", "H -2.011 1.180 -1.753", "H -2.141 -2.655 -2.429", "H -3.279 -2.782 -0.343", "H -3.901 -1.116 -1.940", "H 0.956 -2.633 -0.915", "H 2.160 0.493 1.850", "H 1.388 1.826 2.121", "H 0.438 3.144 -0.561", "H -1.015 2.633 -0.523", "H 2.752 -1.703 1.305", "H 1.210 -1.565 1.156", "H -0.709 -2.588 0.692", "H 1.283 -3.107 -2.360", "H 2.175 1.917 0.137", "H 1.373 1.333 -1.046", "H -0.715 1.608 1.967", "H -0.362 3.002 1.443"], "saddle 2": ["O -0.862 1.914 -2.169", "Si -0.061 1.293 -0.843", "O 0.653 -0.232 -0.999", "O 0.433 2.258 0.437", "Si 2.358 2.244 -2.141", "O -0.806 -2.680 1.893", "O -0.871 -2.585 -0.895", "O 1.681 -1.470 1.371", "O -1.557 -0.158 2.515", "O 1.081 0.848 2.827", "O -3.088 -1.050 -1.325", "O -1.446 0.775 -0.028", "H -0.275 2.283 -2.845", "H 1.449 -0.234 -1.552", "H 1.241 2.758 0.253", "H 3.384 1.196 -2.524", "H 2.250 3.006 -3.446", "H 3.228 3.193 -1.342", "H -1.173 -1.806 2.200", "H -0.904 -2.731 0.077", "H -0.285 -1.802 -0.991", "H 1.379 -1.055 0.536", "H 0.918 -2.027 1.635", "H -1.567 0.194 1.587", "H -1.123 -3.348 2.519", "H 0.869 1.420 2.059", "H 1.395 0.016 2.402", "H -2.352 -1.710 -1.247", "H -3.188 -0.894 -2.276", "H -2.059 0.204 -0.542", "H -0.701 0.182 2.854"], "intermediate 2": ["O 1.368 2.800 -1.021", "Si 0.404 1.494 -0.875", "O -0.123 1.318 0.678", "O -0.896 1.745 -1.823", "Si -3.465 -0.411 -1.921", "O 1.255 0.165 -1.339", "O 2.262 -1.392 0.829", "O 3.153 2.914 1.017", "O -1.948 -0.625 1.422", "O 1.954 0.810 2.347", "O -0.238 -2.634 0.787", "O -0.343 -1.898 -1.893", "H 2.064 2.909 -0.321", "H 0.706 -0.630 -1.603", "H -1.567 1.007 -1.913", "H -3.987 -0.782 -0.530", "H -4.520 0.640 -2.236", "H -4.103 -1.572 -2.671", "H 2.093 -0.850 0.029", "H 2.139 -0.079 1.938", "H 1.434 -1.917 0.915", "H 4.055 2.678 0.750", "H 2.846 2.164 1.578", "H -1.354 0.112 1.147", "H -2.641 -0.647 0.737", "H 0.567 1.168 1.375", "H 1.868 0.669 3.302", "H -0.503 -3.485 1.167", "H -0.907 -1.969 1.100", "H -1.201 -1.415 -1.985", "H -0.372 -2.287 -0.988"], "saddle 3": ["O -1.132 1.247 -1.229", "Si -1.377 0.638 0.279", "O -1.932 -0.876 0.235", "O 0.017 0.619 1.166", "Si -1.817 -2.454 2.876", "O -2.413 1.750 0.923", "O 1.928 -1.102 0.217", "O 2.480 0.421 -2.072", "O -0.018 -0.482 -3.008", "O -0.130 -2.457 -1.161", "O 1.442 2.897 1.286", "O 1.239 2.825 -1.425", "H -0.788 0.629 -1.924", "H -1.920 -1.483 1.247", "H 0.502 1.480 1.290", "H -0.439 -2.949 3.269", "H -2.195 -1.716 4.147", "H -2.615 -3.729 3.073", "H -2.617 1.675 1.867", "H 1.283 -0.504 0.669", "H 2.527 -1.421 0.908", "H 2.436 -0.100 -1.240", "H 1.696 0.108 -2.571", "H -0.074 -1.316 -2.469", "H -0.420 -0.680 -3.867", "H 0.678 -2.175 -0.680", "H -0.851 -1.996 -0.667", "H 1.433 2.995 0.298", "H 0.959 3.667 1.624", "H 0.333 2.453 -1.406", "H 1.787 2.035 -1.655"], "the products' complex": ["O -1.077 -0.153 0.592", "Si 0.130 -1.012 1.353", "O -0.318 -2.600 1.233", "O 1.575 -0.685 0.780", "Si -1.680 2.679 2.694", "O 0.077 -0.672 2.977", "O 1.934 -1.487 -1.661", "O 0.238 0.178 -2.964", "O -1.939 -1.223 -1.867", "O -0.160 -3.337 -1.439", "O 2.234 1.823 0.437", "O -0.197 1.970 -0.872", "H -1.771 -0.894 -0.955", "H -2.474 2.759 1.445", "H 2.010 0.853 0.626", "H -0.237 2.596 2.371", "H -1.930 3.898 3.505", "H -2.094 1.488 3.475", "H -0.799 -0.615 3.385", "H 1.861 -1.170 -0.695", "H 2.877 -1.596 -1.852", "H 0.503 0.390 -3.871", "H 0.948 -0.410 -2.595", "H -0.869 -2.700 -1.690", "H -1.292 -0.715 -2.403", "H 0.666 -2.834 -1.617", "H -0.286 -2.968 0.317", "H 0.687 2.057 -0.441", "H 2.194 2.264 1.299", "H -0.789 0.672 0.119", "H -0.022 1.446 -1.686"], "saddle 4": ["O -1.065 0.823 -0.035", "Si -0.292 -0.555 0.541", "O -1.190 -0.602 1.948", "O 1.261 0.071 0.572", "Si 0.978 -2.987 1.621", "O -0.674 -1.544 -0.767", "O 0.559 -0.711 -3.178", "O -0.602 1.695 3.594", "O 0.036 1.903 -2.348", "O -0.427 3.205 1.216", "O -3.026 -1.130 -2.232", "O 1.910 2.567 -0.355", "H -0.750 1.166 -0.904", "H -0.986 -1.363 2.511", "H 1.950 -0.550 0.850", "H 2.473 -2.921 1.860", "H 0.889 -4.276 0.829", "H 0.511 -3.473 2.978", "H -0.396 -2.467 -0.659", "H 0.000 -0.969 -3.926", "H 0.107 -1.077 -2.388", "H -0.471 2.338 2.862", "H -0.842 0.874 3.119", "H 0.303 1.042 -2.744", "H 0.809 2.201 -1.822", "H 0.470 3.276 0.838", "H -0.764 2.377 0.795", "H -2.210 -1.300 -1.713", "H -3.226 -1.979 -2.654", "H 2.866 2.712 -0.418", "H 1.799 1.656 0.010"]}, "run_times": ["search by a learned potential (OrbMol-v2) plus a model of solvation (31 atoms): 1,127 s on 32 vCPUs (AMD EPYC).", "convergence of saddles, with the descents to their ends, by B3LYP-D4 in C-PCM water, in PySCF, 4 runs (31 atoms): 673 to 1,548 s each on 8 vCPUs (AMD EPYC).", "relaxation of the lowest candidates by B3LYP-D4 in C-PCM water, in PySCF, 4 runs (31 atoms): 434 to 673 s each on 8 vCPUs (AMD EPYC, Intel Xeon).", "vibrations by B3LYP-D4 in C-PCM water, in PySCF, 8 runs (31 atoms): 580 to 943 s each on 32 vCPUs (AMD EPYC).", "def2-TZVPD single points in PySCF, in four functionals in SMD water, and in ωB97M-V also in C-PCM and a vacuum, 9 runs (31 atoms): 579 to 922 s each on 8 vCPUs (AMD EPYC).", "search by a learned potential (OrbMol-v2) plus a model of solvation, 2 runs (11 to 20 atoms): 36 to 803 s each on 16 vCPUs (AMD EPYC).", "relaxation of the lowest candidates by B3LYP-D4 in C-PCM water, in PySCF, 5 runs (3 to 20 atoms): 15 to 267 s each on 4 vCPUs (AMD EPYC).", "vibrations by B3LYP-D4 in C-PCM water, in PySCF, 4 runs (3 to 11 atoms): 7 to 167 s each on 4 vCPUs (AMD EPYC).", "vibrations by B3LYP-D4 in C-PCM water, in PySCF (20 atoms): 323 s on 16 vCPUs (AMD EPYC).", "search by a learned potential (OrbMol-v2) plus a model of solvation, 3 runs (3 to 9 atoms): 10 to 208 s each on 4 vCPUs (AMD EPYC).", "def2-TZVPD single points in PySCF, in four functionals in SMD water, and in ωB97M-V also in C-PCM and a vacuum, 5 runs (3 to 20 atoms): 18 to 290 s each on 4 vCPUs (AMD EPYC, Intel Xeon)."]}